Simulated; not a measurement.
{"title": "Infrared bands before and after a step. First ligand exchange, on hydroxylated α-Al₂O₃(0001), with 15.3 bridging OH per nm²: MoCl₅ binds at O–H and loses Cl as HCl", "sort": "first ligand exchange", "process": "Steps of this sort occur in a precursor's half-cycle of atomic layer deposition. These molecules and this surface are one of many combinations that were calculated for comparison, and need not be a working process.", "equation": "O–H* + MoCl₅ → O–MoCl₄* + HCl", "notation": "A star marks what is bound to the surface.", "surface": "hydroxylated α-Al₂O₃(0001), with 15.3 bridging OH per nm²", "molecules": ["MoCl₅, molybdenum pentachloride", "HCl, hydrogen chloride"], "series": [{"series": "on several surfaces: MoCl₅ binds at X–H and loses Cl as HCl", "what_changes": "the surface", "here": "hydroxylated α-Al₂O₃(0001), with 15.3 bridging OH per nm²"}, {"series": "on hydroxylated α-Al₂O₃(0001), with 15.3 bridging OH per nm²: MCl₅ binds at O–H and loses Cl as HCl", "what_changes": "the central atom M", "here": "Mo"}, {"series": "on hydroxylated α-Al₂O₃(0001), with 15.3 bridging OH per nm²: a precursor of Mo binds at O–H and loses Cl as HCl", "what_changes": "the rest of the precursor", "here": "MoCl₅"}, {"series": "on hydroxylated α-Al₂O₃(0001), with 15.3 bridging OH per nm²: MoCl₅ loses one Cl after another, the first as it arrives from the gas", "what_changes": "the number of ligands already lost", "here": 0}], "method": {"structures": "The slab was cut from the bulk crystal, with 4 Al–O₃–Al layers, of which the lowest is held. Each outer Al was replaced by three H. Its back is bare and relaxed. The cell has r²SCAN+rVV10's own lattice constants. A learned potential (or in a few steps a rule) proposed the step's product, and r²SCAN+rVV10 in our DFT code relaxed it and the surface before the step. Lower forms may exist. The periodic cell is 12.58 by 12.58 Å at 120°, with about 10 Å of vacuum along z. For this record each method relaxed all but the 35 held atoms again, in that same cell, by our quasi-Newton optimiser on VASP's forces, to 0.015 eV/Å unless a doubt says otherwise.", "dft": "Plane-wave PAW DFT in VASP 6.6.1, with a cutoff of 520 eV, the Γ point alone, Gaussian smearing of 0.01 eV, a dipole correction, and no spin unless a note says so. A value is r²SCAN+rVV10's unless it names another method.", "vibrations": "Each method's force constants are from central differences of its forces, at ±0.03 Å, or ±0.015 Å for an H on C, N, O, F or another H. Only the atoms whose positions are listed move: the added and the reacting groups, some other groups whose bond to H the step stretches, shortens or turns, and some of the atoms that hold them. The others are held in place, and atoms that a translation of the slab relates share their constants.", "bands": "A band gathers nearby modes with one assignment, and gives their summed intensity and their mean wavenumber, weighted by the intensities of r²SCAN+rVV10's modes. Another method's modes, and those with every moving H replaced by D, are matched by overlap, and left out where that is poor. Modes under 300 cm⁻¹ aren't given, nor the slab's own, nor most that are dark because like groups move out of phase. A band's coupling is the kinetic energy that the held neighbours would have as free masses, as a share of its own. It's stated from 4%, where the band is less sure, and the band is left out from 8%, or from 30% for a ligand's own motion. Some that are given still lie among the slab's own phonons, and would mix with them.", "assignments": "Our code makes the assignments, by each bond's share of the potential energy and the bends' kinetic energies. Shares are rough for bends, and for bonds in a ring or a bridge, so a name with a share under half is unsure too. “On” lists a group's bonded neighbours, and a dash says nothing of a bond's order. Symmetric and antisymmetric compare a bridge's bonds to like atoms, and otherwise the like bonds of the atom that is named first. A skeletal bend changes the directions of the named atom's bonds to heavy atoms. Its share is scaled down above 1100 cm⁻¹, where such motion is mostly recoil. A group is called hydrogen-bonded if its H points towards a C, N, O or F within 2.2 Å, and weakly so within 2.6 Å. Those limits are 2.3 and 2.9 Å for a heavier chalcogen or halogen, and 1.8 and 2.05 Å for a hydride. A force constant is the Cartesian one between the bond's two atoms, along the bond, and not a valence one.", "intensities": "An intensity is the usual double-harmonic one, per mole of cells, for only the named directions of the field. The normal one is from the slope of the whole cell's dipole, so it includes the slab's screening, and is that for a field in the vacuum. That slope is found from the forces in fields of ±0.1 V/Å in PBEsol, and otherwise from the displacements. The in-plane one sums both directions, from PBEsol's Born charges by perturbation theory, with no dipole correction. These are rough on so few k-points, and what their sum misses zero by is taken off the slab's own heavy atoms. No in-plane one is given for a structure with spin, a gap under 0.5 eV or Born charges that failed our checks, where a band that looks weak may be strong for a field along the surface.", "anharmonicity": "“With anharmonicity” is an estimate for stretches of H, which takes each bond as a Morse oscillator whose exponent is from DFT's forces at ±0.06 Å, with one exponent for all of a carbon's H. It's rough for hydrogen-bonded groups."}, "known_errors": ["Against 27 measured bands of groups on oxides and nitrides, mostly as powders or films, r²SCAN+rVV10's wavenumbers (with anharmonicity for stretches of H, and otherwise harmonic) are a median 1.5% off, or 27 cm⁻¹, with 11 too high. 25 are within 6%, and the worst is 9% off. Of 24 differences of 20 cm⁻¹ or more between like bands, 19 have the right sign, and their median error is 60%. 2 more measured bands couldn't be matched with a calculated one. 1 hadn't finished, and couldn't turn the verdict. That missed our marks, which were a median of 2.5%, nine in ten within 6%, four signs in five, and differences to 50%.", "Intensities weren't checked on surfaces. In 21 measured bands of 8 small gases, r²SCAN+rVV10's are a median 18% off, and lie between 0.7 and 1.6 times the measured ones, which are themselves unsure by 10 to 20%.", "On 10 structures, letting one more shell of atoms move moved the bands above 1200 cm⁻¹ by a median of under 0.1% (at most 0.9%), and moved or split the lower ones by a median 0.7% (at most 7.4%). The former's intensities of over 10 km/mol changed by a median of under 1% (at most 87%).", "On 10 structures, a cutoff of 800 eV with finer grids (or on a metal a finer k-mesh and semicore shells) moved the bands above 1200 cm⁻¹ by a median 0.4% (at most 0.9%), and moved or split the lower ones by a median 0.2% (at most 2.1%). The former's intensities of over 10 km/mol changed by a median 3% (at most 25%).", "Wavenumbers are unscaled, and are for this one structure at rest, with its periodic images moving in phase. Overtones, Fermi resonances, line widths, temperature, other conformers and sites, and coupling to groups that are held are all left out."], "before_the_step": {"moving_atoms": "H₆O₆", "modes_given": "14 of 36", "bands": [{"assignment": "O–H stretch of OH on two Al", "at": "O120 O122 O126", "modes": 3, "harmonic_per_cm": {"r²SCAN+rVV10": 3864, "rev-vdW-DF2": 3732, "PBEsol": 3757}, "with_anharmonicity_per_cm": 3677, "harmonic_with_D_per_cm": 2813, "bond_Å": {"r²SCAN+rVV10": 0.957, "rev-vdW-DF2": 0.968, "PBEsol": 0.968}, "force_constant_eV_per_Å2": 51.0}, {"assignment": "O–H stretch of OH on two Al", "at": "O119", "modes": 1, "harmonic_per_cm": {"r²SCAN+rVV10": 3805, "rev-vdW-DF2": 3672, "PBEsol": 3674}, "with_anharmonicity_per_cm": 3618, "harmonic_with_D_per_cm": 2768, "bond_Å": {"r²SCAN+rVV10": 0.961, "rev-vdW-DF2": 0.972, "PBEsol": 0.973}, "force_constant_eV_per_Å2": 49.2}, {"assignment": "O–H stretch of hydrogen-bonded OH on two Al", "at": "O127 O131", "modes": 2, "harmonic_per_cm": {"r²SCAN+rVV10": 3581, "rev-vdW-DF2": 3425, "PBEsol": 3400}, "range_per_cm": [3581, 3586], "with_anharmonicity_per_cm": 3372, "harmonic_with_D_per_cm": 2607, "normal_intensity_km_per_mol": {"r²SCAN+rVV10": 0.5, "rev-vdW-DF2": 0.4, "PBEsol": 0.4}, "bond_Å": {"r²SCAN+rVV10": 0.973, "rev-vdW-DF2": 0.986, "PBEsol": 0.989}, "force_constant_eV_per_Å2": 43.7, "hydrogen_bond": "2.08 Å from H to O"}, {"assignment": "bend of OH on two Al", "at": "O119 O127 O131", "modes": 5, "harmonic_per_cm": {"r²SCAN+rVV10": 933, "rev-vdW-DF2": 916, "PBEsol": 905}, "range_per_cm": [910, 956], "by_field_per_cm": {"normal": 937, "in_plane": 932}, "harmonic_with_D_per_cm": 701}, {"assignment": "bend of OH on two Al", "at": "O120 O122 O126", "coupling_percent": 7, "modes": 2, "harmonic_per_cm": {"r²SCAN+rVV10": 802, "rev-vdW-DF2": 787, "PBEsol": 777}, "range_per_cm": [802, 814], "harmonic_with_D_per_cm": 642, "normal_intensity_km_per_mol": {"r²SCAN+rVV10": 1.2, "rev-vdW-DF2": 1.2, "PBEsol": 1.6}}, {"assignment": "bend of OH on two Al", "at": "O119 O122 O126", "coupling_percent": 6, "modes": 1, "harmonic_per_cm": {"r²SCAN+rVV10": 759, "rev-vdW-DF2": 748, "PBEsol": 737}, "harmonic_with_D_per_cm": 603}], "strongest_left_out_for_their_coupling": ["Al–O stretch of OH on two Al", "bend of OH on two Al", "skeletal bend at OH on two Al", "symmetric Al–O stretch of OH on two Al"], "agreement": "rev-vdW-DF2's wavenumbers lie a mean 2.7% below r²SCAN+rVV10's, and it agrees on the order of 4 of 4 pairs of bands 20 to 200 cm⁻¹ apart. PBEsol's wavenumbers lie a mean 3.4% below r²SCAN+rVV10's, and it agrees on the order of 4 of 4 pairs of bands 20 to 200 cm⁻¹ apart.", "positions_Å": "O119 -2.94 8.22 11.35; O120 -4.77 10.43 11.31; O122 -0.28 8.88 11.31; O126 -3.87 5.77 11.31; O127 -2.22 10.88 11.37; O131 -5.81 7.77 11.37; H140 -2.54 7.93 12.18; H142 -0.11 9.14 12.22; H146 -3.70 6.03 12.22; H147 -4.60 10.70 12.22; H150 -1.46 11.49 11.39; H154 -5.06 8.38 11.39"}, "after_the_step": {"moving_atoms": "AlMoH₅O₆Cl₄", "modes_given": "19 of 51", "bands": [{"assignment": "O–H stretch of weakly hydrogen-bonded OH on two Al", "at": "O120 O122 O126", "modes": 3, "harmonic_per_cm": {"r²SCAN+rVV10": 3729, "rev-vdW-DF2": 3586, "PBEsol": 3572}, "range_per_cm": [3708, 3733], "with_anharmonicity_per_cm": 3522, "harmonic_with_D_per_cm": 2716, "bond_Å": {"r²SCAN+rVV10": 0.964, "rev-vdW-DF2": 0.976, "PBEsol": 0.978}, "force_constant_eV_per_Å2": 47.6, "hydrogen_bond": "2.37 Å from H to Cl"}, {"assignment": "O–H stretch of hydrogen-bonded OH on two Al", "at": "O131", "modes": 1, "harmonic_per_cm": {"r²SCAN+rVV10": 3639, "rev-vdW-DF2": 3467, "PBEsol": 3430}, "with_anharmonicity_per_cm": 3428, "harmonic_with_D_per_cm": 2651, "bond_Å": {"r²SCAN+rVV10": 0.969, "rev-vdW-DF2": 0.982, "PBEsol": 0.985}, "force_constant_eV_per_Å2": 45.3, "hydrogen_bond": "1.98 Å from H to O"}, {"assignment": "O–H stretch of hydrogen-bonded OH on two Al", "at": "O127", "modes": 1, "harmonic_per_cm": {"r²SCAN+rVV10": 3576, "rev-vdW-DF2": 3415, "PBEsol": 3386}, "with_anharmonicity_per_cm": 3364, "harmonic_with_D_per_cm": 2603, "normal_intensity_km_per_mol": {"r²SCAN+rVV10": 1.2, "rev-vdW-DF2": 1.4, "PBEsol": 1.5}, "bond_Å": {"r²SCAN+rVV10": 0.973, "rev-vdW-DF2": 0.986, "PBEsol": 0.989}, "force_constant_eV_per_Å2": 43.5, "hydrogen_bond": "2.03 Å from H to O"}, {"assignment": "bend of OH on two Al", "at": "O131", "modes": 1, "harmonic_per_cm": {"r²SCAN+rVV10": 966, "rev-vdW-DF2": 955, "PBEsol": 954}, "harmonic_with_D_per_cm": 736, "normal_intensity_km_per_mol": {"r²SCAN+rVV10": 0.8, "rev-vdW-DF2": 0.3, "PBEsol": 1.0}}, {"assignment": "bend of OH on two Al", "at": "O127", "share_percent": 61, "mixed_with": "Mo–O stretch of O on Al and Mo (27%)", "modes": 1, "harmonic_per_cm": {"r²SCAN+rVV10": 928, "rev-vdW-DF2": 902}}, {"assignment": "Mo–O stretch of O on Al and Mo", "at": "O119", "share_percent": 49, "mixed_with": "bend of OH on two Al (39%)", "modes": 1, "harmonic_per_cm": {"r²SCAN+rVV10": 920, "rev-vdW-DF2": 897}, "bond_Å": {"r²SCAN+rVV10": 1.709, "rev-vdW-DF2": 1.72, "PBEsol": 1.711}, "force_constant_eV_per_Å2": 42.2}, {"assignment": "bend of OH on two Al", "at": "O120 O122 O126 O127", "modes": 4, "harmonic_per_cm": {"r²SCAN+rVV10": 889, "rev-vdW-DF2": 869, "PBEsol": 859}, "range_per_cm": [874, 892], "harmonic_with_D_per_cm": 656}, {"assignment": "bend of OH on two Al", "at": "O120 O131", "modes": 1, "harmonic_per_cm": {"r²SCAN+rVV10": 820, "rev-vdW-DF2": 822, "PBEsol": 822}, "harmonic_with_D_per_cm": 609}, {"assignment": "Al–O stretch of OH on two Al", "at": "O122 O127", "share_percent": 57, "mixed_with": "bend of OH on two Al (26%)", "coupling_percent": 7, "modes": 3, "harmonic_per_cm": {"r²SCAN+rVV10": 713, "rev-vdW-DF2": 705, "PBEsol": 703}, "range_per_cm": [711, 716], "bond_Å": {"r²SCAN+rVV10": 1.788, "rev-vdW-DF2": 1.797, "PBEsol": 1.796}, "force_constant_eV_per_Å2": 13.1}, {"assignment": "Mo–Cl stretch of Cl on Mo", "at": "Cl158 Cl159 Cl160", "share_percent": 52, "coupling_percent": 27, "modes": 3, "harmonic_per_cm": {"r²SCAN+rVV10": 359, "rev-vdW-DF2": 348, "PBEsol": 353}, "range_per_cm": [348, 384], "harmonic_with_D_per_cm": 352, "bond_Å": {"r²SCAN+rVV10": 2.336, "rev-vdW-DF2": 2.342, "PBEsol": 2.323}, "force_constant_eV_per_Å2": 9.6}], "strongest_left_out_for_their_coupling": ["Al–O stretch of OH on two Al", "bend of OH on two Al", "skeletal bend at Al on six O"], "agreement": "rev-vdW-DF2's wavenumbers lie a mean 2.6% below r²SCAN+rVV10's, and it agrees on the order of 14 of 14 pairs of bands 20 to 200 cm⁻¹ apart. PBEsol's wavenumbers lie a mean 2.8% below r²SCAN+rVV10's, and it agrees on the order of 8 of 8 pairs of bands 20 to 200 cm⁻¹ apart.", "positions_Å": "Al108 -1.76 9.42 10.46; O119 -2.84 8.50 11.99; O120 -4.77 10.44 11.33; O122 -0.26 8.88 11.28; O126 -3.82 5.96 11.28; O127 -2.19 10.93 11.32; O131 -5.84 7.81 11.32; H142 -0.11 9.00 12.22; H146 -3.52 5.94 12.20; H147 -4.65 10.72 12.25; H150 -1.45 11.56 11.39; H154 -5.17 8.50 11.41; Mo155 -2.94 8.57 13.69; Cl156 -5.14 8.24 14.33; Cl158 -3.34 10.80 14.29; Cl159 -2.62 6.36 14.35; Cl160 -0.77 8.95 14.45"}, "difference_spectrum": {"about": "r²SCAN+rVV10's harmonic spectrum of the moving groups alone, after the step less before, for a field along the normal, with Gaussian lines 20 cm⁻¹ wide at half height. These are its largest peaks above 1030 cm⁻¹ that come from the bands given, each as the km/mol of one line of the same height. A band that only shifts makes a loss beside a gain, though one of the two can be too low or too weak to be listed. Gases aren't included. Nor are any groups that were held, whose intensities can change by as much or more, as an adsorbate screens or turns them.", "peaks": [{"per_cm": 3864, "mostly": "O–H stretch of OH on two Al"}, {"per_cm": 3805, "mostly": "O–H stretch of OH on two Al"}, {"per_cm": 3732, "mostly": "O–H stretch of weakly hydrogen-bonded OH on two Al"}, {"per_cm": 3639, "mostly": "O–H stretch of hydrogen-bonded OH on two Al"}], "held_groups": "By PBEsol's forces in fields of ±0.1 V/Å, and with each bond as a local mode, the held bonds' stretches' summed normal intensity goes from 85 to 124 km/mol for 15 O–H."}, "notes": ["The runs after the step had spin. They started from the moments of our DFT code's search for the lowest electronic state, and r²SCAN+rVV10's held the total moment at 1 μB. No other state was tried in VASP.", "Each run's warm-up is at the atoms' fixed density, where VASP warns that the stress and forces aren't correct. Those forces aren't used."], "run_times": ["r²SCAN+rVV10 relaxation in VASP, after a rough warm-up in PBEsol, 2 runs (154 to 158 atoms): 2,614 to 10,243 s each on 32 vCPUs (AMD EPYC).", "r²SCAN+rVV10 force constants and dipole derivatives by finite differences in VASP, after a rough warm-up in PBEsol, 8 runs (154 to 158 atoms): 1,998 to 21,068 s each on 32 vCPUs (AMD EPYC, Intel Xeon).", "rev-vdW-DF2 relaxation in VASP, after a rough warm-up in PBEsol (154 atoms): 1,733 s on 16 vCPUs (AMD EPYC).", "rev-vdW-DF2 force constants and dipole derivatives by finite differences in VASP, after a rough warm-up in PBEsol, 3 runs (154 atoms): 1,382 to 2,029 s each on 16 vCPUs (AMD EPYC).", "PBEsol relaxation in VASP, after a rough warm-up in PBEsol, 2 runs (154 to 158 atoms): 1,087 to 3,210 s each on 16 vCPUs (Intel Xeon).", "PBEsol force constants and dipole derivatives by finite differences in VASP, after a rough warm-up in PBEsol, 6 runs (154 to 158 atoms): 952 to 11,841 s each on 16 vCPUs (AMD EPYC).", "PBEsol Born charges by perturbation theory in VASP, after a rough warm-up in PBEsol (154 atoms): 4,507 s on 16 vCPUs (AMD EPYC).", "PBEsol forces in two fields along the normal in VASP, after a rough warm-up in PBEsol, 2 runs (154 to 158 atoms): 464 to 2,230 s each on 16 vCPUs (AMD EPYC).", "rev-vdW-DF2 relaxation in VASP, after a rough warm-up in PBEsol (158 atoms): 3,523 s on 32 vCPUs (AMD EPYC).", "rev-vdW-DF2 force constants and dipole derivatives by finite differences in VASP, after a rough warm-up in PBEsol, 3 runs (158 atoms): 2,143 to 12,022 s each on 32 vCPUs (AMD EPYC)."]}